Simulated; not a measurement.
{"formula": "Nd2O2(CN2)", "space_group": "P-3m1", "property": "effective masses", "method": {"name": "r²SCAN without spin–orbit coupling or phonons, as the bare bands' conductivity masses, averaged over each edge's carriers at 300 K", "program": "Our DFT code and BoltzTraP2 26.3.1"}, "notes": ["A carrier's mass is the harmonic mean over directions.", "The distance to the next band is the least at one k-point, among the states within 0.1 eV of the edge.", "Real 4f levels, which are left out, can lie within the gap, and then take the place of a band edge.", "The remaining notes are on the crystal's structure and ground state.", "Nd is calculated as trivalent, with its 4f electrons held in the core, so their moment and levels are left out. Its PAW file is pslibrary's, regenerated with an added f projector that was set by agreement with VASP.", "The gap in r²SCAN is usually too narrow, but the 4f levels that are left out, above all Pr's and Tb's, can really lie inside a wide gap, and make the real one narrower still."], "caution": "Some of these results are doubtful; see the notes after them.", "values": {"electron_mass_mₑ": 1.0, "electron_masses_by_direction_mₑ": {"in the ab plane": 0.8, "along c": 2.5}, "electron_density_of_states_mass_mₑ": 1.5, "effective_density_of_conduction_states_at_300_K_per_cm3": 4.4e+19, "conduction_bottom_at": "Γ", "distance_to_the_next_conduction_band_eV": 1.06, "hole_mass_mₑ": 3.0, "hole_masses_by_direction_mₑ": {"in the ab plane": 3.5, "along c": 2.4}, "hole_density_of_states_mass_mₑ": 7.2, "effective_density_of_valence_states_at_300_K_per_cm3": 4.8e+20, "valence_top_at": "Γ", "distance_to_the_next_valence_band_eV": 0.0}, "structure": {"cell": {"a": 3.904, "c": 8.341}, "sites": [["Nd", "2d", "1/3", "2/3", 0.3193], ["C", "1a", 0, 0, 0], ["O", "2d", "1/3", "2/3", 0.6034], ["N", "2c", 0, 0, 0.1473]], "relaxed_in": "r²SCAN", "starting_structure": "a calculated one from the Materials Project"}, "ground_state": {"method": "r²SCAN", "program": "our DFT code", "energy_above_hull_meV_per_atom": 0, "magnetic_order_without_4f_moments": "none"}, "notes_on_the_results": {"notes": ["The remaining notes are on the crystal's structure and ground state.", "An estimate puts this formula's other structure higher. It rests on a stored DFT result in VASP's r²SCAN, shifted by a fit to the scale of our DFT code's r²SCAN. Only the shift depends on a structure that a learned potential relaxed."], "on_the_method": {"known_error": "We have no test on bands as narrow as its holes', whose masses depend strongly on the functional, and whose real carriers often hop as small polarons."}}, "run_times": {"this_property": ["Our DFT code, r²SCAN single point with band energies, 4 runs (7 atoms, 108 k-points): from 5 s (bands at 1 k-point) to 12 s (bands at 261 k-points) on 4 vCPUs, summing to 39 s.", "Our DFT code, r²SCAN single point with band energies, 2 runs (7 atoms, 108 k-points, bands at 320 k-points): 6 to 9 s each on 16 vCPUs.", "BoltzTraP2, band interpolation and Boltzmann transport (7 atoms, 3 bands, 571 irreducible k-points): 9 s on 4 vCPUs (AMD EPYC).", "Together these used 7.2 vCPU-minutes."]}}